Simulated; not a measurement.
{"formula": "CuMnO2", "space_group": "C2/m", "property": "relaxed structure and ground state", "method": {"name": "PBE", "program": "VASP 6.6.1", "in_general": "The crystal is relaxed with density functional theory in VASP, a plane-wave PAW code, using PBE, a GGA functional, with spin. DFT starts from a learned potential's guess (PET-MAD or PET-OMat) where that lies near the starting structure, and from the starting structure too where the guess goes far. A few collinear magnetic orders are tried wherever a moment survives, and the relaxation keeps the starting symmetry unless such an order lowers it. All this is at 0 K, for perfectly ordered crystals, without zero-point energy, spin–orbit coupling, a Hubbard U or long-range dispersion forces. VASP gives the energies, forces and stresses, and our own optimiser moves the atoms and the cell, with the stress corrected for the finite cutoff."}, "structure": {"cell": {"a": 5.71, "b": 2.884, "c": 5.92, "beta": 103.69}, "sites": [["Cu", "2a", 0, 0, 0], ["Mn", "2d", 0, 0.5, 0.5], ["O", "4i", 0.0907, 0, 0.3206]], "relaxed_in": "PBE", "starting_structure": "a calculated one from the Materials Project", "before_relaxation": {"space_group": "C2/m", "cell": {"a": 5.575, "b": 2.893, "c": 5.875, "beta": 103.97}, "sites": [["Cu", "2a", 0, 0, 0], ["Mn", "2d", 0, 0.5, 0.5], ["O", "4i", 0.095, 0, 0.32]]}}, "values": {"volume_Å3_per_atom": 11.84, "density_g_per_cm3": 5.28, "formation_energy_eV_per_atom": -1.208, "band_gap_eV": 0.66, "least_direct_gap_eV": 0.91, "magnetic_order": "antiferromagnetic", "net_spin_moment_μB_per_formula_unit": 0.0, "largest_atomic_spin_moment_μB": 3.12}, "notes_on_the_results": {"notes": ["Relaxed CuMnO₂: space group C2/m, 4 atoms in the primitive cell, 11.84 Å³ per atom, 5.28 g/cm³", "Neighbours: Cu has 2 O at 1.85 Å (180° apart) and 2 Cu at 2.88 Å. Mn has 6 O (4 at 1.93 and 2 at 2.33 Å) [MnO₆ octahedron, uneven bonds, angles 83 to 97°]. O has 1 Cu at 1.85 Å and 3 Mn (2 at 1.93 and 1 at 2.33 Å). The shortest Mn–Mn distance is 2.88 Å and Cu–Mn 3.29 Å.", "The strongest bonds, judged by their lengths, form a three-dimensional network, which would be layers without the Mn–O bonds of 2.33 Å or more.", "Formation energy: −1.208 eV per atom, from fcc Cu (space group Fm-3m), α-Mn (space group I-43m, taken as ferrimagnetic, unlike the real metal) and O₂ molecules.", "Magnetism: antiferromagnetic, with no net moment. Spins are opposed in all of the Mn–Mn pairs at 2.88 Å and in half at 3.20 Å. The spins form alternating (110) layers, 2.6 Å apart. The moments within atomic spheres, whose radii are about 0.4 of each atom's shortest bond and so grow with it, are Mn ±3.12, O ±0.04 μB.", "This is the lowest state found from 12 collinear starts. On the structure relaxed from parallel spins, rougher runs with fewer k-points give the states these energies in meV per Mn, by the share of Mn–Mn pairs that are opposed: this order (all at 2.91 Å, all at 5.72 Å and none at 5.90 Å), −78; all at 2.91 Å, all at 5.72 Å and half at 5.90 Å, −77; all at 2.91 Å, all at 5.72 Å and all at 5.90 Å, −76; all at 2.91 Å, none at 5.72 Å and none at 5.90 Å, −76; parallel, 0. With each relaxed and with the full k-points, this state lies 83 meV per Mn below parallel spins. The list leaves out further states, from −74 up.", "This order strains the crystal by up to 0.4%, which is averaged out in the structure above.", "Band gap (PBE): 0.66 eV, indirect. The least direct gap is 0.91 eV. That is in the zone of the magnetic cell, which is twice as large as the crystal's primitive cell and folds its bands."]}, "run_times": {"this_calculation": ["VASP, PBE single point, 17 runs (spin-polarised): from 16 s (4 atoms, 200 k-points, light settings) to 2.5 min (8 atoms, 240 k-points) on 16 vCPUs, summing to 13 min.", "VASP, PBE single point, 6 runs (16 atoms, spin-polarised, light settings): from 63 s (60 k-points) to 2.5 min (64 k-points) on 32 vCPUs, summing to 9.0 min.", "The learned potential PET-OMat, finite-difference Hessian to precondition DFT's relaxation, 5 runs: from 8 s (4 atoms) to 10 s (8 atoms) on 4 vCPUs, summing to 45 s.", "VASP, PBE relaxation, 5 runs (spin-polarised): from 98 s (4 atoms, 400 k-points, 4 steps) to 3.7 min (8 atoms, 240 k-points, 2 steps) on 16 vCPUs, summing to 12 min.", "VASP, PBE single point with band energies (8 atoms, 240 k-points, bands at 813 k-points, spin-polarised): 9.1 min on 16 vCPUs (AMD EPYC).", "Together these used 14 vCPU-hours."]}}